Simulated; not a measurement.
{"formula": "BaPtP", "space_group": "P2_13", "property": "electron–phonon coupling and superconductivity", "method": {"name": "Harmonic phonons and their coupling to the electrons by linear response in PBEsol, with spin–orbit coupling, and then the isotropic Eliashberg equations, with an assumed μ* of 0.13, the conventional value (arXiv:cond-mat/9604124), which we take at the phonons' root mean square energy", "program": "dft", "known_error": "In our tests on 11 heavy superconductors it gave 0.4 to 3.4 times the measured transition temperatures, and typically 0.8 times."}, "notes": ["The mesh of phonons stands for a supercell 11 Å wide. The electrons' smearing of 0.4 eV, with which the phonons were calculated, can hide a weak charge-density wave. For the sums over the Fermi surface, the phonons and their coupling were interpolated onto a much denser mesh.", "A transition temperature of zero means that none was found down to 0.1 K.", "Our own script gets the gap at 0 K, which is Δ and not 2Δ, from the isotropic transition by Mitrović's fit, the coherence length from that gap, and the penetration depth from λ and the plasma energy, as means over directions for a crystal without defects.", "It's in PBEsol since we don't run r²SCAN's linear response with spin–orbit coupling."], "caution": "Some of these results are doubtful; see the notes after them.", "structure": {"cell": {"a": 6.57}, "sites": [["Ba", "4a", 0.1117, 0.1117, 0.1117], ["Pt", "4a", 0.4002, 0.4002, 0.4002], ["P", "4a", 0.8344, 0.8344, 0.8344]], "relaxed_in": "r²SCAN", "starting_structure": "a calculated one from the Materials Project"}, "values": {"electron_phonon_coupling_lambda": 0.36, "lambda_by_the_element_that_moves": {"Ba": 0.1, "Pt": 0.1, "P": 0.15}, "three_lowest_branches_share_of_lambda_percent": 9, "most_strongly_coupled_share_of_the_zone_that_gives_half_of_lambda_percent": 45, "superconducting_temperature_K": 0.12, "superconducting_temperature_at_other_mu_star_K": {"0.10": 0.35, "0.16": 0}, "superconducting_temperature_anisotropic_K": 0.11, "superconducting_temperature_by_mcmillans_formula_K": 0.15, "superconducting_temperature_by_allen_and_dynes_formula_K": 0.15, "superconducting_gap_meV": 0.018, "london_penetration_depth_nm": 150, "coherence_length_nm": 2100, "sommerfeld_coefficient_with_phonon_enhancement_mJ_per_K2_per_mol_of_formula_units": 3.4, "states_of_both_spins_at_fermi_level_per_eV_per_atom": 0.36, "plasma_energy_eV": 1.6, "root_mean_square_fermi_speed_1e6_m_per_s": 0.24, "coupling_weighted_logarithmic_mean_phonon_energy_meV": 16, "coupling_weighted_root_mean_square_phonon_energy_meV": 22, "lambda_times_mean_square_phonon_energy_meV2": 170, "phonon_energy_below_which_half_of_lambda_lies_meV": 14, "highest_phonon_energy_meV": 44}, "measured": ["The measured Sommerfeld coefficient is 2.7 mJ/K² per mole of formula units, from 2.0 to 3.2 K, from the heat capacity, on a polycrystal (Okamoto et al., arXiv:1911.02231, 2019).", "A measured coefficient includes the enhancement of the electrons' mass by phonons and by spin fluctuations.", "Measured: Sommerfeld coefficient 0.9 mJ/(K² mol of atoms) (from 2.0 to 3.2 K, from the heat capacity, on a polycrystal)."], "ground_state": {"method": "r²SCAN", "program": "dft", "energy_above_hull_meV_per_atom": 0, "magnetic_order": "none"}, "notes_on_the_results": {"notes": ["The values aren't for the structure given, but for the one to which it relaxes again in PBEsol without spin–orbit coupling, where its volume is 3.0% smaller.", "The anisotropic transition temperature is from equations that let the gap vary over the Fermi surface, and follow the density of states away from the Fermi level. At a quarter of that temperature, the middle 90% of the states at the Fermi level have gaps of 0.015 to 0.019 meV, a spread of 24% of their mean. With a transition under 1 K, that spread is unsure, and isn't among the values.", "With an eighth of the points on the mesh for the Fermi surface, λ comes out 1% lower, and the transition within 0.1 K. The full mesh's density of states is within 3% of the converged one. The phonons' own mesh wasn't refined. At q = (0.5, 0, 0) and q = (0.5, 0.5, 0.5) in the reciprocal axes of the cell that is given, where a distortion would double the primitive cell, the phonons are merely interpolated, so an instability there could be missed.", "The remaining notes are on the crystal's structure and ground state.", "Learned potentials relaxed some other structures of this formula and put them higher, and DFT didn't calculate them, so one may still be lower."]}, "run_times": {"this_property": ["PBEsol single point, 2 runs (12 atoms): 9 s (32 k-points) and 23 s (432 k-points) on 4 vCPUs (AMD EPYC).", "PBEsol relaxation (12 atoms, 128 k-points, 4 steps): 20 s on 4 vCPUs (AMD EPYC).", "PBEsol+SOC DFPT electron–phonon coupling with its ground state, Boltzmann resistivity and Eliashberg equations (12 atoms, 108 k-points, 4-point q-mesh, 2,048-point fine k- and q-mesh): 47 min on 60 vCPUs (AMD EPYC).", "Together these used 47 vCPU-hours."]}}